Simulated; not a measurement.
{"formula": "InGaAl2O6", "space_group": "C2/c", "property": "refractive index and optical absorption", "method": {"name": "r²SCAN by independent particles, moved to HSE06's gap, without excitons, local fields, phonons or spin–orbit coupling", "program": "dft", "known_error": "In our tests on 54 crystals with direct gaps over 1.2 eV, it missed the refractive index measured below the gap by 3% on average, while Abbe numbers were about a quarter too high, and absorption near the edge was often only half the measured."}, "notes": ["The onsets share the error of HSE06's gap. In our tests on 31 oxides and halides of Zn, Cd, Ga, In, Ge, Sn or Sb, HSE06's gap was nearly always narrower than the measured one, by 0.55 eV on average.", "The remaining notes are on the crystal's structure and ground state.", "The gap of an oxide of Zn, Cd, In or tetravalent Sn in r²SCAN is often half the real one."], "structure": {"cell": {"a": 8.796, "b": 10.137, "c": 5.746, "beta": 115.26}, "sites": [["In", "4e", 0, 0.1039, 0.25], ["Ga", "4e", 0, 0.8022, 0.25], ["Al", "8f", 0.1332, 0.4234, 0.1808], ["O", "8f", 0.109, 0.252, 0.0839], ["O", "8f", 0.1161, 0.4431, 0.4733], ["O", "8f", 0.1305, 0.073, 0.6706]], "relaxed_in": "r²SCAN", "starting_structure": "a calculated one from the Alexandria database"}, "values": {"refractive_index_at_long_wavelengths": 1.78, "electronic_permittivity": 3.18, "refractive_index_at_589_nm": 1.81, "refractive_index_at_589_nm_by_polarisation": {"at 11° from a": 1.78, "along b": 1.8, "at 14° from c": 1.86}, "birefringence_at_long_wavelengths": 0.078, "birefringence_at_589_nm": 0.075, "abbe_number": 35, "onset_of_direct_absorption_at_1_per_μm_eV": 3.61, "onset_above_band_gap_eV": 0.07, "onset_of_direct_absorption_at_10_per_μm_eV": 5.27, "direct_absorption_at_589_nm_per_μm": 0, "efficiency_of_an_ideal_solar_cell_0.5_μm_thick_by_direct_absorption_percent": 0.8}, "ground_state": {"method": "r²SCAN", "program": "dft", "energy_above_hull_meV_per_atom": 104, "magnetic_order": "none"}, "notes_on_the_results": {"notes": ["Every transition is moved up by 1.06 eV, which makes the least direct gap 3.54 eV, as in HSE06. That is also its band gap.", "The transition across r²SCAN's least direct gap, at Γ, is allowed: its Kane energy 2|p|²/m is 1.36 eV, as a mean over polarisations.", "Some polarisation reaches 1 per μm at 3.55 eV, and at 4.61 eV all of them do, a spread of 1.06 eV. The first polarisation lies perpendicular to the bc plane and the last along b, 90° apart.", "Up to 11 eV, the mean ε₂, smoothed, has a peak of 3.2 at 10.7 eV."]}, "run_times": {"this_property": ["HSE06 single point with band energies (20 atoms, 36 k-points, bands at 2 k-points): 19 s on 16 vCPUs (AMD EPYC).", "r²SCAN single point with independent-particle optics, 2 runs (20 atoms, 80 k-points): 21 s (1 k-point for the optics, 28 empty bands) and 4.0 min (54 empty bands) on 4 vCPUs (AMD EPYC).", "Together these used 23 vCPU-minutes."]}}